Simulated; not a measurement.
{"formula": "Bi6Ti3TeO18", "space_group": "P1", "property": "point defect", "of": {"defect": "Te vacancy"}, "method": {"name": "r²SCAN supercell at one k-point, searched from several starting structures in PBEsol, corrected for its size, and set against HSE06's band edges", "program": "VASP 6.6.1, with our DFT code for the band edges and the permittivity, and pydefect 0.10.1 for the correction"}, "notes": ["Charges from +4 to −6 were calculated, in a supercell of 112 atoms whose images lie 10.8 Å apart. There, at one mean-value k-point, away from Γ, VASP relaxed 105 defect structures with PBEsol, and then, with r²SCAN, the best at each charge that the defect held. A relaxation stops, often at its first step in the second functional, once it is predicted to gain under 4 meV more in the first or 8 meV in the second, and that gain is counted. One that runs out of steps may have up to 50 meV left. The size correction (after Kumagai and Oba) uses a static permittivity of 50 to 73 by axis."], "caution": "Some of these results are doubtful; see the notes after them.", "structure": {"cell": {"a": 5.355, "b": 5.39, "c": 13.001, "alpha": 90.06, "beta": 101.88, "gamma": 90.17}, "sites": [["Bi", "1a", 0, 0, 0], ["Bi", "1a", 0.069, 0.4882, 0.2043], ["Bi", "1a", 0.2771, 0.4822, 0.6084], ["Bi", "1a", 0.4698, 0.5054, 0.0008], ["Bi", "1a", 0.6044, -0.0001, 0.2019], ["Bi", "1a", 0.7654, 0.0079, 0.6141], ["Ti", "1a", 0.1909, 0.0474, 0.4177], ["Ti", "1a", 0.3586, 0.0377, 0.7761], ["Ti", "1a", 0.8703, 0.5439, 0.7802], ["Te", "1a", 0.6909, 0.5577, 0.4242], ["O", "1a", 0.0495, 0.0741, 0.2794], ["O", "1a", 0.0679, 0.281, 0.7287], ["O", "1a", 0.1135, 0.7778, 0.7322], ["O", "1a", 0.2752, 0.2644, 0.098], ["O", "1a", 0.287, 0.7645, 0.0971], ["O", "1a", 0.3372, 0.0809, 0.5824], ["O", "1a", 0.3895, 0.3635, 0.4119], ["O", "1a", 0.3886, 0.0427, 0.9122], ["O", "1a", 0.4837, 0.8557, 0.4077], ["O", "1a", 0.5686, 0.3401, 0.7514], ["O", "1a", 0.6441, 0.84, 0.7543], ["O", "1a", 0.6802, 0.5479, 0.2782], ["O", "1a", 0.6973, 0.5858, 0.5755], ["O", "1a", 0.7744, 0.2676, 0.0978], ["O", "1a", 0.7858, 0.7655, 0.0991], ["O", "1a", 0.9228, 0.287, 0.4628], ["O", "1a", 0.9734, 0.5407, 0.9157], ["O", "1a", 0.9861, 0.7785, 0.452]], "relaxed_in": "r²SCAN", "starting_structure": "a guess, made by putting other elements into another crystal's structure, and relaxing or resizing it with learned potentials"}, "values": {"host_band_gap_eV": 3.75, "stable_charges": null, "transition_levels": [{"charges": "+4/+2", "above_valence_band_eV": null, "below_conduction_band_eV": null}, {"charges": "+2/+1", "above_valence_band_eV": null, "below_conduction_band_eV": null}, {"charges": "+1/-1", "above_valence_band_eV": null, "below_conduction_band_eV": null}, {"charges": "-1/-2", "above_valence_band_eV": 1.39, "below_conduction_band_eV": 2.36}, {"charges": "-2/-6", "above_valence_band_eV": 1.61, "below_conduction_band_eV": 2.13}], "formation_energy_with_fermi_level_at_valence_band_top_eV": {"+4": 2.41, "+3": 3.75, "+2": null, "+1": null, "0": 6.79, "-1": 7.53, "-2": 8.92, "-3": 10.63, "-4": 12.49, "-6": 15.36}, "formation_energy_with_fermi_level_in_mid_gap_eV": 4.13, "growth_for_these_energies": {"favours_the_defect": "most", "chemical_potentials_from_elements_at_0_K_eV": {"Te": -1.62}, "in_equilibrium_with": ["O₂ gas at 1000 K and 1 bar", "solid Bi₆Te₂O₁₅", "solid Bi₄Ti₃O₁₂ from the Materials Project"]}, "opposite_growth": {"chemical_potentials_from_elements_at_0_K_eV": {"Te": -0.64}, "in_equilibrium_with": ["solid Bi₄Ti₃O₁₂ from the Materials Project", "solid Bi₂Ti₄O₁₁ from the Materials Project", "solid Bi₂O₂(TeO₃) from the Materials Project"], "adds_to_formation_energy_eV": 0.98}, "unpaired_electrons": {"+4": 0, "-1": 1, "-2": 2, "-6": 0}, "capture_of_a_carrier": {"charge_before": -2, "captures": "electron", "zero_phonon_line_eV": 2.03, "relaxation_energy_eV": 1.3, "mean_phonon_energy_meV": null, "huang_rhys_factor": null, "classical_barrier_to_nonradiative_capture_eV": null, "emission_peak_if_radiative_eV": null, "emission_width_at_300_K_eV": null}}, "ground_state": {"method": "r²SCAN", "program": "our DFT code", "energy_above_hull_meV_per_atom": 0, "magnetic_order": "none"}, "notes_on_the_results": {"notes": ["Aligned by the mean electrostatic potential, HSE06's valence-band top lies 0.53 eV below r²SCAN's, and its conduction-band bottom 0.39 eV above r²SCAN's, whose gap is 2.83 eV with the supercell's settings. These values leave out spin–orbit coupling, which narrows the ground state's gap by 0.03 eV. Unless it is said below, a deep level stays put while those edges move, so its depth changes by that edge's shift.", "The level (+2/+1) isn't given: a further electron may well be held like the one before it, but this method can't show how deeply. The charge of −1 may not be stable at all, since the state at a charge of +1 may lie lower. The level (−2/−6) takes more than one electron at once (negative U), and there the charge −3 lies 0.10 eV higher, −4 lies 0.35 eV higher and −5 lies 0.53 eV higher with its hole self-trapped (and its self-interaction taken out).", "At a charge of −6, its 6 nearest O (at first 1.89 to 1.97 Å away) move by 0.2 to 0.4 Å outwards. At a charge of −2, with two unpaired electrons and 88% of the atoms' spin on two O, one O atom nearby moves 1.6 Å towards the site, and then has 1 O at 1.25 Å. At a charge of −1, with one unpaired electron and 90% of the atoms' spin on three O, one O atom nearby moves 1.6 Å towards the site, and then has 2 O at 1.36 Å. At a charge of +4, one O atom nearby moves 1.8 Å, and then has 1 O at 1.31 Å, while 2 other O atoms move 1.0 Å, and 6 atoms have between them formed 3 O–O bonds of 1.28 to 1.31 Å.", "At a charge of −4 it or the atoms near it can rearrange, but the best such structure that was found misses being stable by 0.35 eV where it comes nearest: one O atom nearby moves 1.4 Å, and then has 1 O at 1.45 Å.", "At a charge of −2 the defect can capture an electron from the conduction-band bottom, which frees 2.03 eV. The atoms then rearrange, by 14.8 amu^½ Å in mass-weighted distance, and give 1.30 eV to phonons, so the emission peaks at 0.73 eV. Of that relaxation, 0.23 eV is the correction for the cell's size, mostly for the ions' polarisation beyond it. The motion and its forces are only those within the cell. An atom moves by 1.5 Å or more, so that distance is too long if a like site lies nearer. By the forces that set off that motion, the phonons' mean energy is 77 meV, and so the Huang–Rhys factor is 17. That makes the band 0.75 eV wide at half its height in the cold, and 0.78 eV at 300 K. The two states' parabolas cross 0.10 eV up, which is the classical barrier to capture without light. Any error in HSE06's gap passes into these energies. This capture is at the level (−2/−3), 1.71 eV above the valence-band top and 2.03 eV below the conduction-band bottom. That isn't among the levels above, since the state at a charge of −3 misses being stable by 0.10 eV where it comes nearest. In that state, with one unpaired electron and 89% of the atoms' spin on two O, one O atom nearby moves 1.4 Å, and then has 1 O at 1.34 Å. One pair of parabolas doesn't describe so long a move, so the phonons' energy, the Huang–Rhys factor and the barrier can't be trusted. By these energies so much of what the capture frees goes to phonons that it would hardly give light, so its peak and width are only for information. The electron is taken from its band's edge, though by this method it first traps itself in this crystal, by 0.41 eV, which would lower the zero-phonon line by as much. In our tests in GaN, this method's emission peaks were 0.15 to 0.9 eV too low.", "At a charge of −4 at least one starting structure didn't settle, or rearranged the whole cell, and is left out. At a charge of −4 or above, the vacancy's holes can bond the anions around it in many ways. So further starting structures brought those anions together, or moved one towards the empty site. The most promising new structures, if any, were also relaxed in r²SCAN, and count where it finds them clearly lower. A still lower one isn't ruled out. At a charge of −6 the correction for the cell's size is 2.0 eV. It takes the charge as a point, and hasn't been tested here at so high a charge, so what rests on that state is less sure than usual.", "These further numbers aren't settled. States at a charge of +2 and +1 aren't counted, since this method can't put a further, loosely held hole on the same footing as the trapped first one. If they are counted, then by r²SCAN's own states, at +4, +3, +2, +1, 0, −1, −2, −3, −4, −5 and −6, without the trapped one, the metastable (+2/+1) lies 0.48 eV above the valence-band top, (+4/−1) lies 1.02 eV above the valence-band top and the metastable (+3/+2) lies 1.44 eV above the valence-band top.", "There is only a bound on the energy at a charge of +2 and +1, so the levels on either side aren't settled. With the Fermi level at the conduction-band bottom, Ti on Te's site and a distant vacancy of Ti together cost 0.8 eV less, so there this vacancy may turn into such a pair.", "These numbers aren't settled, and are only for information. The charges that came out stable are +4, −1, −2 and −6. With the Fermi level at the valence-band top, the formation energy came out at 7.46 eV or less at a charge of +2 and 11.19 eV or less at +1. A bound isn't a run's energy, but that of the next charge with a weakly bound carrier added. Counted from the valence-band top, the runs put the level (+4/−1) at 1.02 eV.", "With the Fermi level at the valence-band top, the formation energy is 14.28 eV at a charge of −5. By these runs that charge is never stable.", "O₂ is taken as no richer than at 1000 K and 1 bar, and all else is at 0 K. With the Fermi level less than 1.19 eV below the conduction-band bottom its energy is below zero, so it would form until it had pushed the Fermi level back.", "The size correction reaches 2.0 eV, so the energy at a charge of −6 is less sure. Each charge's spin was chosen at a k-point that splits degenerate levels, and in PBEsol unless another came close there, so a higher one may be the true one. Only the nearest neighbours are listed, so longer bonds may be left out. In such a compound of Bi and Ti, HSE06's gap may be too wide as well as too narrow, and the levels' depths err with it. The edges' error also passes into the formation energies of charged states, and of those with a shallow or localised carrier.", "The remaining notes are on the crystal's structure and ground state.", "Without spin–orbit coupling, a wide gap in r²SCAN of an oxide of Bi is typically within about 10% of the measured edge of absorption."], "on_the_method": {"known_error": "This sort of defect wasn't checked systematically, but donors' levels deeper than 0.1 eV were 0.4 eV from measured ones on average, and anion vacancies' 0.6 eV; formation energies were 0.5 eV off for Schottky and Frenkel pairs, nearly all in halides, and a like calculation of neutral oxygen vacancies was 0.8 eV off."}}, "run_times": {"this_property": ["Our DFT code, r²SCAN single point (28 atoms, 30 k-points): 14 s on 16 vCPUs (AMD EPYC).", "Our DFT code, HSE06 single point with band energies (28 atoms, 30 k-points, bands at 5 k-points): 8.2 min on 16 vCPUs (AMD EPYC).", "Our DFT code, r²SCAN single point with band energies (28 atoms, 60 k-points, bands at 4 k-points): 24 s on 16 vCPUs (AMD EPYC).", "Our DFT code, r²SCAN DFPT Γ-point phonons, permittivity and Born charges with their ground state (28 atoms, 40 k-points, further k-points of its own for the field's response): 3.9 min on 16 vCPUs (AMD EPYC).", "Our DFT code, r²SCAN DFPT Γ-point phonons with their ground state (28 atoms, 168 k-points): 23 min on 16 vCPUs (AMD EPYC).", "pydefect, finite-size charge corrections, 119 runs: 2 to 11 s each on 4 vCPUs, summing to 5.5 min.", "Its runs, timed or not, include those on the perfect crystal, and any on an element, but not those behind its hull of competing phases."]}}